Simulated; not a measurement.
{"formula": "CaLu2O4", "space_group": "Pnma", "property": "point defect", "of": {"defect": "Lu on Ca's site"}, "method": {"name": "r²SCAN supercell at one k-point, searched from several starting structures in PBEsol, corrected for its size, and set against HSE06's band edges", "program": "VASP 6.6.1, with our DFT code for the band edges and the permittivity, and pydefect 0.10.1 for the correction", "known_error": "This sort of defect wasn't checked systematically, but donors' levels deeper than 0.1 eV were 0.4 eV from measured ones on average, and anion vacancies' 0.6 eV; formation energies were 0.5 eV off for Schottky and Frenkel pairs, nearly all in halides, and a like calculation of neutral oxygen vacancies was 0.8 eV off."}, "notes": ["Charges from +1 to −1 were calculated, in a supercell of 84 atoms whose images lie 9.7 Å apart. There, at one mean-value k-point, away from Γ, VASP relaxed eleven defect structures with PBEsol, and then, with r²SCAN, the best at each charge that the defect held. A relaxation stops, often at its first step in the second functional, once it is predicted to gain under 4 meV more in the first or 8 meV in the second, and that gain is counted. One that runs out of steps may have up to 50 meV left. The size correction (after Kumagai and Oba) uses a static permittivity of 18 to 48 by axis.", "The remaining notes are on the crystal's structure and ground state.", "The gap in r²SCAN is typically 20 to 30% too narrow, by our tests."], "caution": "Some of these results are doubtful; see the notes after them.", "values": {"host_band_gap_eV": 5.35, "stable_charges": null, "transition_levels": [{"charges": "+1/0", "above_valence_band_eV": null, "below_conduction_band_eV": null}, {"charges": "0/-1", "above_valence_band_eV": null, "below_conduction_band_eV": null}], "formation_energy_with_fermi_level_at_valence_band_top_eV": {"+1": -3.79, "0": null, "-1": 6.3}, "formation_energy_with_fermi_level_in_mid_gap_eV": -1.12, "growth_for_these_energies": {"favours_the_defect": "most", "chemical_potentials_from_elements_at_0_K_eV": {"Lu": 0.0, "Ca": 0.0}, "in_equilibrium_with": ["the phases into which the crystal would decompose, in its place", "elemental Lu", "solid CaO from the Materials Project", "solid Lu₂O₃ from the Materials Project"]}, "opposite_growth": {"chemical_potentials_from_elements_at_0_K_eV": {"Lu": -8.0, "Ca": -5.34}, "in_equilibrium_with": ["the phases into which the crystal would decompose, in its place", "O₂ gas at 1000 K and 1 bar", "solid CaO from the Materials Project", "solid Lu₂O₃ from the Materials Project"], "adds_to_formation_energy_eV": 2.67}, "unpaired_electrons": {"+1": 0, "0": 1, "-1": 0}}, "structure": {"cell": {"a": 9.692, "b": 3.285, "c": 11.549}, "sites": [["Ca", "4c", 0.2454, 0.25, 0.1489], ["Lu", "4c", 0.0769, 0.25, 0.8895], ["Lu", "4c", 0.0786, 0.25, 0.3876], ["O", "4c", 0.0781, 0.25, 0.5801], ["O", "4c", 0.2866, 0.25, 0.8185], ["O", "4c", 0.3685, 0.25, 0.5214], ["O", "4c", 0.491, 0.25, 0.2858]], "relaxed_in": "r²SCAN", "starting_structure": "a measured one from the Crystallography Open Database"}, "ground_state": {"method": "r²SCAN", "program": "our DFT code", "energy_above_hull_meV_per_atom": 32, "magnetic_order": "none"}, "notes_on_the_results": {"notes": ["Aligned by the mean electrostatic potential, HSE06's valence-band top lies 0.94 eV below r²SCAN's, and its conduction-band bottom 0.35 eV above r²SCAN's, whose gap is 4.05 eV with the supercell's settings. Unless it is said below, a deep level stays put while those edges move, so its depth changes by that edge's shift.", "The charges' crossing (+1/−1) lies 5.05 eV above the valence-band top.", "At a charge of +1, it has 8 O at 2.35 to 2.76 Å, where Ca had 8 O at 2.47 to 2.86 Å. At a charge of −1, it has 7 O at 2.36 to 2.83 Å, where Ca had 8 O at 2.47 to 2.86 Å (of which 1 O is now 3.07 Å away), and lies 0.3 Å off the site. At a charge of 0 the defect has the localised electron. It is shared by two Lu, which close from 3.82 to 3.58 Å and hold 32% and 14% of its orbital.", "These energies put the crystal 32 meV per atom above its competing phases of other formulas, so it is taken as level with them, which narrows the chemical potentials' range or fixes them.", "The following capture's numbers are only for information, and aren't settled, since the energy of one of its two charges isn't. At a charge of 0 the defect can capture a hole from the valence-band top, which frees 4.88 eV. The atoms then move, by 4.0 amu^½ Å in mass-weighted distance, and give 1.27 eV to phonons, so the emission peaks at 3.61 eV. Of that relaxation, 0.39 eV is the correction for the cell's size, mostly for the ions' polarisation beyond it. The motion and its forces are only those within the cell. By the forces that set off that motion, the phonons' mean energy is 49 meV, and so the Huang–Rhys factor is 26. That makes the band 0.59 eV wide at half its height in the cold, and 0.68 eV at 300 K. The two states' parabolas cross 2.6 eV up, which is the classical barrier to capture without light. Any error in HSE06's gap passes into these energies.", "At a charge of −1 the extra electrons spread widely from each of the search's usual starting structures that settled in PBEsol, whose conduction band lies too low. So four distorted starting structures were relaxed again at a k-point where that band lies 0.70 eV higher. The lowest structure that kept those electrons localised was relaxed in r²SCAN at the usual k-point, and kept them there too.", "At a charge of 0 the electron is loosely trapped. In our tests such ones came out up to 1.1 eV deeper than in HSE06, so that charge's energy and levels aren't settled.", "These numbers aren't settled, and are only for information. The charges that came out stable are +1, 0 and −1. With the Fermi level at the valence-band top, the formation energy came out at 1.09 eV at a charge of 0. A localised carrier's energy is from an orbital of the distorted cell without it, and moves with its band edge from r²SCAN to HSE06. Counted from the valence-band top, the runs put the level (+1/0) at 4.88 eV and the level (0/−1) at 5.22 eV.", "O₂ is taken as no richer than at 1000 K and 1 bar, and all else is at 0 K. With the Fermi level less than 3.79 eV above the valence-band top its energy is below zero, so it would form until it had pushed the Fermi level back.", "Only the nearest neighbours are listed, so longer bonds may be left out. HSE06 often makes so wide a gap too narrow, by a few tenths of an eV or, in the widest, by over 2 eV, so levels may lie further from one edge or both than is given, and one just inside the true gap may be missed. The edges' error also passes into the formation energies of charged states, and of those with a shallow or localised carrier."]}, "run_times": {"this_property": ["Our DFT code, r²SCAN single point (28 atoms, 24 k-points): 21 s on 4 vCPUs (Intel Xeon 6975P-C).", "Our DFT code, HSE06 single point (28 atoms, 12 k-points): 70 s on 16 vCPUs (Intel Xeon).", "Our DFT code, r²SCAN single point with band energies (28 atoms, 81 k-points, bands at 4 k-points): 30 s on 4 vCPUs (Intel Xeon 6975P-C).", "Our DFT code, r²SCAN DFPT Γ-point phonons, permittivity and Born charges with their ground state (28 atoms, 24 k-points, further k-points of its own for the field's response): 1.8 min on 16 vCPUs (AMD EPYC).", "pydefect, finite-size charge corrections, 19 runs: 2 to 4 s each on 4 vCPUs, summing to 49 s.", "Its runs, timed or not, include those on the perfect crystal, and any on an element, but not those behind its hull of competing phases."]}}